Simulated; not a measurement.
{"formula": "Pd5CuGe", "space_group": "C2/c", "property": "orbital make-up of the electronic states", "method": {"name": "r²SCAN, with Löwdin's projections of the states", "program": "our DFT code", "known_error": "In our tests on 61 crystals, our DFT code and VASP agreed within 0.05 eV on a centre and 1 point on a share nine times in ten, but another choice of orbitals often changes a share by 10 to 60% of itself, and typically moves a centre by 0.1 eV, or by 0.3 for an early metal's d and 0.7 for a metal's p."}, "notes": ["Our DFT code projects the states on free atoms' orbitals, made orthogonal by Löwdin's method, and our own script averages over energy, so counts and shares are approximate.", "A shell's centre is the mean energy of the middle 80% of its filled states, over all its element's atoms, and its marks are the means around their 10% and 90% points. Its count includes its share of the bonds, so a formally empty shell has one too.", "Energies are from the Fermi level, and states are counted down to −12 eV, or −17 for Ge 4s and Ge 4p. A shell may have gaps between its marks, so its centre is a mean and needn't be a level. Weight in a distant band can pull a mark far out, and the centre too.", "Densities of states are of both spins, and are converged to about 5%, except beside narrow peaks and in dips. Those at the Fermi level are averaged over about 0.1 eV, so beside a steep edge they take in its tail.", "The rest of the states lies in shells that aren't named, such as most elements' outer s, or in no orbital, as between the atoms. Most metals' empty p shells aren't projected on, so their neighbours' counts and shares take in part of that weight."], "structure": {"cell": {"a": 6.866, "b": 13.151, "c": 4.8, "beta": 107.31}, "sites": [["Pd", "4e", 0, 0.2004, 0.25], ["Pd", "8f", 0.1591, 0.4376, 0.5952], ["Pd", "8f", 0.2223, 0.1447, 0.8402], ["Cu", "4a", 0, 0, 0], ["Ge", "4e", 0, 0.7091, 0.25]], "relaxed_in": "r²SCAN", "starting_structure": "a calculated one from the Alexandria database"}, "values": {"filled_shells": {"Pd 4d": {"electrons_per_atom": 9.4, "centre_eV": -2.73, "lower_mark_eV": -4.8, "upper_mark_eV": -0.9}, "Cu 3d": {"electrons_per_atom": 9.8, "centre_eV": -2.33, "lower_mark_eV": -4.0, "upper_mark_eV": -1.0}, "Ge 4s": {"electrons_per_atom": 1.3, "centre_eV": -9.75, "lower_mark_eV": -10.6, "upper_mark_eV": -3.8}, "Ge 4p": {"electrons_per_atom": 2.6, "centre_eV": -4.49, "lower_mark_eV": -6.0, "upper_mark_eV": -1.5}}, "states_at_the_fermi_level_per_eV_per_atom": 0.37, "mean_states_per_eV_per_atom_in_ranges_from_the_fermi_level": {"−1.5 to 0 eV": 1.41, "−0.3 to 0 eV": 0.4, "0 to 0.3 eV": 0.34, "0 to 1.5 eV": 0.35}, "shares_at_the_fermi_level_percent": {"Pd 4d": 57, "Ge 4p": 12, "Cu 3d": 6, "Ge 4s": 4, "the rest": 22}, "states_at_the_fermi_level_per_eV_per_atom_of_its_element": {"Pd 4d": 0.3, "Cu 3d": 0.16, "Ge 4s": 0.1, "Ge 4p": 0.3}}, "ground_state": {"method": "r²SCAN", "program": "our DFT code", "energy_above_hull_meV_per_atom": 33, "magnetic_order": "none"}, "notes_on_the_results": {"notes": ["Within 1.5 eV of the Fermi level the density of states, per eV and atom and averaged over about 0.1 eV, is highest (2.32) at −1.30 eV. Within 1.5 eV of the Fermi level it is lowest (0.33) at the upper end of that range."]}, "run_times": {"this_property": ["Our DFT code, r²SCAN single point with density of states (14 atoms, 288 k-points, 1,694-point k-mesh for the density of states): 1.9 min on 16 vCPUs (Intel Xeon)."]}}